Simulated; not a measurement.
{"formula": "YbCuSb", "space_group": "P6_3/mmc", "property": "Seebeck coefficient against doping and temperature", "of": {"carriers": "electrons"}, "method": {"name": "Boltzmann equation at a constant relaxation time, on HSE06's bands with spin–orbit coupling, as our own script fitted them to its levels and r²SCAN's", "program": "The DFT code and BoltzTraP2 26.3.1", "known_error": "In our tests on five undoped semimetals at 300 K, it had the wrong sign in two, and missed the measured coefficients by 8 to 79 μV/K, while it gave another, Fe₂VAl, a false gap of about 1 eV. In later tests with the DFT code on ScAs and WSi₂, whose bands overlap by over 1 eV, it had the right signs, and missed their small coefficients by up to 7 μV/K. Our only test on a doped crystal whose bands overlap by over 0.1 eV in r²SCAN was Cu₃SbSe₄, which is really a semiconductor, and there it missed measured coefficients by up to 370 μV/K."}, "notes": ["BoltzTraP2 interpolated the bands from 653 k-points that symmetry leaves distinct, and misses further points near the edges by about 2 meV.", "Each mass is that of one parabolic band with as many electrons and the same conductivity or Seebeck coefficient. Those are of the electrons alone, and count the undoped crystal's own among them.", "The values without an axis are for grains of all orientations side by side.", "While one sign of carrier conducts, the coefficient depends on how the relaxation time changes with energy, and not on its length. The second set of values has scattering in proportion to the density of states, which in doped crystals missed measurements by more, nearly always falling short, and sometimes had the wrong sign. Among undoped semimetals it had the measured sign in CoSi, NbP, NbAs, TaAs and ScAs, but on r²SCAN's bands not in Fe₂VAl.", "Doping only moves the Fermi level in the static crystal's bands, which is crude at 10²¹ per cm³. Phonon drag and polarons are left out, and whether the crystal can be so doped or so heated isn't calculated.", "The remaining notes are on the crystal's structure and ground state.", "r²SCAN binds trivalent Yb too weakly, by about 0.6 eV for each Yb atom beyond its usual error, and divalent YbCl₂ by 0.4, in our tests against measurement."], "caution": "Some of these results are doubtful; see the notes after them.", "values": {"seebeck_coefficient_microvolt_per_K": null}, "structure": {"cell": {"a": 4.425, "c": 7.894}, "sites": [["Yb", "2a", 0, 0, 0], ["Cu", "2c", "1/3", "2/3", 0.25], ["Sb", "2d", "1/3", "2/3", 0.75]], "relaxed_in": "r²SCAN", "starting_structure": "a calculated one from the Materials Project"}, "ground_state": {"method": "r²SCAN", "program": "dft", "energy_above_hull_meV_per_atom": 0, "magnetic_order": "none"}, "notes_on_the_results": {"notes": ["The fit to HSE06's levels misses by more than our check allows. So the figures are only a guide, and aren't counted as this crystal's values.", "The bands are r²SCAN's, corrected by a fit to HSE06's own levels at 62 k-points. Near the edges the fit misses a point that is left out of it by about 38 meV, on average.", "The bands have an overlap of 0.46 eV, against an overlap of 0.54 eV in r²SCAN with spin–orbit coupling. A narrow gap or an overlap can change much with the method, and these results with it. HSE06 was made self-consistent on a thin k-mesh, which can widen a narrow gap by about 0.05 eV. HSE06 places f bands only roughly, so these results would be unreliable if the narrow f bands of Yb lay near a band edge, which this calculation doesn't tell.", "Within 0.3 eV of their bottom, the conduction bands have minima at M (3 valleys). Near the valence band's top the fit misses one of HSE06's own levels by 71 meV. Valleys with a barrier of under 15 meV between them count as one.", "If the real crystal has a gap, even HSE06 may leave it too narrow or closed, since the structure was relaxed without one, which can move the bonds that set it.", "The undoped crystal's own electrons and holes change the coefficient by 10 μV/K or more up to 10²⁰ per cm³ at 300 K, up to 10²⁰ at 600 K and up to 10²¹ at 900 K, and the second set's often at heavier doping and lower temperature too. Those values hang on the overlap, and on giving electrons and holes the same relaxation time.", "The undoped values hang on the overlap, and the coefficient above all on the assumption that electrons and holes have the same relaxation time. At 600 and 900 K the two sets disagree even in its sign, so the bands alone don't settle it.", "The highest power factor is sought among the dopings of 10¹⁷ to 10²¹ per cm³ that give the coefficient the carriers' own sign, and leave the Fermi level within 0.5 eV of the overlap. At 600 and 900 K it is still rising at one of those limits. At 300, 600 and 900 K its coefficient is under 100 μV/K in size, so the carriers' own conduction of heat would leave a poor thermoelectric.", "The remaining notes are on the crystal's structure and ground state.", "The crystal's relaxation began in space group P6_3mc with 6 atoms in the primitive cell, and ended within 0.03 Å of the higher symmetry of space group P6_3/mmc.", "r²SCAN puts ytterbium's filled 4f states too high, which often closes a gap. In that functional the crystal's electrons nearly fill whole bands, so the real one may well be a semiconductor.", "Spin–orbit coupling takes the ground state's density of states at the Fermi level from 0.25 to 1.56 per eV per atom. So large a change may come from a sharp peak, and is then unreliable."]}, "run_times": {"this_property": ["r²SCAN+SOC single point with band energies, 14 runs (6 atoms, 600 k-points): from 18 s (bands at 12 k-points) to 44 s (bands at 119 k-points) on 16 vCPUs (AMD EPYC), summing to 7.1 min.", "Gaussian-process model of a hybrid's correction to the bands, 5 runs: 2 to 7 s each on 4 vCPUs (AMD EPYC), summing to 15 s.", "HSE06+SOC single point with band energies, 4 runs (6 atoms, 48 k-points, light settings): from 6.9 min (bands at 12 k-points) to 9.6 min (bands at 18 k-points) on 16 vCPUs (AMD EPYC), summing to 31 min.", "BoltzTraP2, band interpolation and Boltzmann transport (6 atoms, 12 bands, 653 irreducible k-points): 34 s on 4 vCPUs (AMD EPYC).", "BoltzTraP2, band interpolation and search for valleys (6 atoms, 12 bands, 653 irreducible k-points): 24 s on 4 vCPUs (AMD EPYC).", "Together these used 10 vCPU-hours."]}}